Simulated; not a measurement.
{"series": "Scattering at the faces of NiAl (CsCl type), with about 16 O atoms on each nm², laid at random and annealed", "what_changes": "the face", "about": "These values are gathered from the members' own records, and the series may have further members that aren't given here. A pair of members is compared in the methods that have both. The methods disagree on it if two put it in opposite orders, each by more than any stated margin, and it's otherwise too close to tell if one is within that margin. Signs are counted likewise. A percentage is null where the mean size is within the margin. Agreement between methods doesn't show that they're right.", "quantities": [{"quantity": "drift_lost", "methods_and_checks": ["Plane-wave PAW DFT in the DFT code gave the probabilities with which the face reflects each Bloch state at the Fermi level of a half-infinite crystal into each other one. Boltzmann's equation then gave what that costs a current along the face, with the crystal's own band velocities and one mean free path for all states. Nothing is fitted. Structures were relaxed in r²SCAN (with rVV10 under a sheet), in cells about 1 nm wide, but for steps and ordered layers. A learned potential first relaxed any defects and roughness, and annealed or melted any cover that was laid at random, which may have ordered. All methods share those structures. Faces and their endings were chosen by their geometry, and not by their energies. drift_lost is 0 for a face that keeps every electron's velocity along it, and 1 for a diffuse one, and it passes 1 where electrons are turned back. One minus it is the specularity that gives a thick film the same resistivity under Fuchs' boundary condition on this crystal's own Fermi surface. That isn't the one that the free-electron formula would fit, nor the share that keeps its wavevector. The added resistivity times the thickness is for one such face on a film that is much thicker than the mean free path, and doesn't depend on that path. Both are means over the current's directions in the face, unless one is named. A point defect's cross-section is the rise in drift_lost over the flat bare face's, times the area for each defect. The atoms are frozen. Left out are roughness on scales beyond the cell, any conduction by surface states or by a covering layer itself, collisions while an electron lingers at the face, and a thin film's own quantised bands. This method missed its lab check. The main method differed from 14 measured rises in resistivity of thin single-crystal films, of 6 elemental metals, by a factor of 1.8 on average (all too low), with a guessed roughness or cover and the other face diffuse. In the one magnet it was over fourfold too low. It differed from 12 measured effects of covering or roughening a face by a factor of 2.0 on average, and on differences between one metal's covers did hardly better than predicting none. Nearly all of those measurements are from one laboratory. No compound has a firm check. Earlier calculations of scattering at faces missed too. For adsorbates in eight small cells, a cutoff of 570 eV, a thicker slab and a denser self-consistent mesh each moved drift_lost by at most 1.5%, four times the summed k-points by at most 3% (but one bare face's by 7%), and a deeper and finer relaxation by at most 6%. Cells 1.5 times as wide moved it by at most 3% for four rough faces and by +13% for an oxidised one, and raised four lone adsorbates' cross-sections by 0 to 23%. A smearing of 0.2 eV can itself change a face's reflections. Quantum wave packets, in tight-binding models fitted to DFT, were run on wide unrelaxed films 4 to 10 nm thick, with a lifetime of 15 fs. Their rise over the bulk's resistivity was the following multiple of this model's for the same finite film: 1.07 to 1.4 for rough Cu(111) and Cu(100), 1.4 to 1.6 for rough Rh(111), 1.6 to 2.4 for rough Mo(100), 0.8 to 0.9 for flat Cu(111), 1.2 to 1.3 for flat Rh(111), and 1.6 to 1.9 for flat Mo(100). On flat Cu(100) they gave a rise of 2 to 4%, where this model gives under 0.5%."], "members": [{"member": "NiAl(100), ending in Al", "note": "Its two samples' drift_lost differs by 0.08.", "r²SCAN": 0.477, "PBEsol": 0.455, "LAK": 0.497}, {"member": "NiAl(110)"}, {"member": "NiAl(111), ending in Al", "note": "Its two samples' drift_lost differs by 0.06. Its own record has a doubt.", "r²SCAN": 0.835, "PBEsol": 0.819, "LAK": 0.839}]}, {"quantity": "one face's added resistivity times the film's thickness, in µΩ cm nm", "methods_and_checks": ["Plane-wave PAW DFT in the DFT code gave the probabilities with which the face reflects each Bloch state at the Fermi level of a half-infinite crystal into each other one. Boltzmann's equation then gave what that costs a current along the face, with the crystal's own band velocities and one mean free path for all states. Nothing is fitted. Structures were relaxed in r²SCAN (with rVV10 under a sheet), in cells about 1 nm wide, but for steps and ordered layers. A learned potential first relaxed any defects and roughness, and annealed or melted any cover that was laid at random, which may have ordered. All methods share those structures. Faces and their endings were chosen by their geometry, and not by their energies. drift_lost is 0 for a face that keeps every electron's velocity along it, and 1 for a diffuse one, and it passes 1 where electrons are turned back. One minus it is the specularity that gives a thick film the same resistivity under Fuchs' boundary condition on this crystal's own Fermi surface. That isn't the one that the free-electron formula would fit, nor the share that keeps its wavevector. The added resistivity times the thickness is for one such face on a film that is much thicker than the mean free path, and doesn't depend on that path. Both are means over the current's directions in the face, unless one is named. A point defect's cross-section is the rise in drift_lost over the flat bare face's, times the area for each defect. The atoms are frozen. Left out are roughness on scales beyond the cell, any conduction by surface states or by a covering layer itself, collisions while an electron lingers at the face, and a thin film's own quantised bands. This method missed its lab check. The main method differed from 14 measured rises in resistivity of thin single-crystal films, of 6 elemental metals, by a factor of 1.8 on average (all too low), with a guessed roughness or cover and the other face diffuse. In the one magnet it was over fourfold too low. It differed from 12 measured effects of covering or roughening a face by a factor of 2.0 on average, and on differences between one metal's covers did hardly better than predicting none. Nearly all of those measurements are from one laboratory. No compound has a firm check. Earlier calculations of scattering at faces missed too. For adsorbates in eight small cells, a cutoff of 570 eV, a thicker slab and a denser self-consistent mesh each moved drift_lost by at most 1.5%, four times the summed k-points by at most 3% (but one bare face's by 7%), and a deeper and finer relaxation by at most 6%. Cells 1.5 times as wide moved it by at most 3% for four rough faces and by +13% for an oxidised one, and raised four lone adsorbates' cross-sections by 0 to 23%. A smearing of 0.2 eV can itself change a face's reflections. Quantum wave packets, in tight-binding models fitted to DFT, were run on wide unrelaxed films 4 to 10 nm thick, with a lifetime of 15 fs. Their rise over the bulk's resistivity was the following multiple of this model's for the same finite film: 1.07 to 1.4 for rough Cu(111) and Cu(100), 1.4 to 1.6 for rough Rh(111), 1.6 to 2.4 for rough Mo(100), 0.8 to 0.9 for flat Cu(111), 1.2 to 1.3 for flat Rh(111), and 1.6 to 1.9 for flat Mo(100). On flat Cu(100) they gave a rise of 2 to 4%, where this model gives under 0.5%."], "members": [{"member": "NiAl(100), ending in Al", "note": "Its two samples' drift_lost differs by 0.08.", "r²SCAN": 5.42, "PBEsol": 5.22, "LAK": 5.6}, {"member": "NiAl(110)"}, {"member": "NiAl(111), ending in Al", "note": "Its two samples' drift_lost differs by 0.06. Its own record has a doubt.", "r²SCAN": 13.18, "PBEsol": 12.82, "LAK": 13.31}]}]}